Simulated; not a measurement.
{"formula": "KPb2PuBr8", "space_group": "P2/m", "property": "magnetic ground state among collinear orders", "method": {"name": "r²SCAN+U (U = 1 eV on Pu)", "program": "dft", "known_error": "Our tests don't give its error for the magnetic order of a compound of Np or Pu, and it can choose the wrong order, or give one to a crystal that really has none."}, "notes": ["The moments are spins alone, and a site's is that within a sphere whose radius is about 0.4 of its atom's shortest bond.", "The values with spin–orbit coupling rest on a further run, with no atom moved and the spins started along c. All the others leave it out. A small change in an actinide's spin doesn't show that the coupling matters little.", "The moments on plutonium are the spins alone, without the orbital moment, which opposes the spin and is usually as large or larger. The real moments on plutonium, and their order, may be quite different, or they may vanish. With five 5f electrons plutonium's real moment is about 1 μB at most, and with six it is zero, so a larger spin here doesn't mean a larger real moment.", "Without spin–orbit coupling, the gap in r²SCAN+U of a compound of Pb, Bi or Po can be far wider than the real one, as it is in PbTe and Bi₂Te₃.", "With spin–orbit coupling a gap in r²SCAN+U is usually too narrow, so it needn't be nearer the real one than the gap without."], "caution": "Some of these results are doubtful; see the notes after them.", "values": {"magnetic_order": "ferromagnetic", "kind_of_order_is_decided_in_this_method": false, "net_moment_μB_per_formula_unit": 5.0, "magnetisation_T": 0.13, "site_moments_μB": {"Pu": 4.81}, "with_spin_orbit": {"sizes_of_spin_moments_μB": {"Pu": 4.64}, "net_spin_moment_μB_per_formula_unit": 4.85}, "without_it_on_the_same_k_points": {"sizes_of_spin_moments_μB": {"Pu": 4.81}, "net_spin_moment_μB_per_formula_unit": 5.0}, "list_of_orders": [{"order": "spins opposed in none of the Pu–Pu pairs at 6.89 Å, none at 7.18 Å and all at 9.18 Å", "energy_meV_per_magnetic_atom": -0.1}, {"order": "parallel spins", "energy_meV_per_magnetic_atom": 0}, {"order": "spins opposed in all of the Pu–Pu pairs at 6.89 Å, all at 7.18 Å and none at 9.18 Å", "energy_meV_per_magnetic_atom": 0.0}, {"order": "spins opposed in none of the Pu–Pu pairs at 6.89 Å, all at 7.18 Å and none at 9.18 Å", "energy_meV_per_magnetic_atom": 0.1}]}, "structure": {"cell": {"a": 6.893, "b": 9.181, "c": 7.177, "beta": 90.65}, "sites": [["K", "1a", 0, 0, 0], ["Pb", "2l", 0.5, 0.2461, 0.5], ["Pu", "1b", 0, 0.5, 0], ["Br", "2m", 0.2641, 0, 0.6335], ["Br", "2n", 0.2395, 0.5, 0.6682], ["Br", "4o", 0.2481, 0.2748, 0.1506]], "relaxed_in": "r²SCAN+U (U = 1 eV on Pu)", "starting_structure": "a calculated one from the Alexandria database"}, "ground_state": {"method": "r²SCAN+U", "program": "dft", "energy_above_hull_meV_per_atom": 37}, "notes_on_the_results": {"notes": ["By their coarse meshes of k-points, the list's energies can be several meV off.", "The lowest orders that were compared lie within 1 meV per magnetic atom of each other, so in this method the crystal would order only below about 10 K, if at all, unless other pairs of spins couple more strongly.", "The magnetic order is undecided, since the lowest states are too close to rank with confidence. One of them has opposed spins and no net moment, and the values are for another.", "This is the lowest state found from eight collinear starts. The list's distances and energies, per Pu, are from rougher runs with fewer k-points, on the structure relaxed from parallel spins. With the full k-points, and relaxed only where that promised a gain, the best other state lies within 0.1 meV per Pu of it. The list leaves out further states, from +0.1 up.", "An order of the f orbitals strains the crystal by up to 0.4% and shifts atoms by up to 0.02 Å, which is averaged out in the structure that is given.", "The electrons with a U may settle in several states, and this is the lowest that a search found in this cell. The orbitals with a U have less symmetry than the starting structure, and the atoms were free to follow."]}}